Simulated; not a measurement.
{"formula": "SrAuO2", "space_group": "C2/m", "property": "elastic stiffness", "method": {"name": "r²SCAN, from the stresses under strains of about 1% with the atoms relaxed, at 0 K", "program": "dft", "known_error": "In our tests of r²SCAN on semiconductors and insulators without moments, the bulk modulus was typically 6% from the measured one (167 crystals), and the shear modulus 4%, mostly too high (57)."}, "notes": ["The constants are the independent ones, in Voigt's notation, with x along a and y in the plane of a and b.", "The first three moduli are a polycrystal's, as Hill's means of Reuss's and Voigt's bounds, and they give the sound speeds and the Debye temperature. The hydrostatic bulk modulus is a single crystal's, in the limit of zero pressure. The minimum conductivity is Cahill's estimate of what vibrations alone would carry in the same solid fully disordered, at high temperature, and isn't the crystal's.", "An elastically stable crystal can still have unstable vibrations.", "The values leave out spin–orbit coupling.", "The remaining notes are on the crystal's structure and ground state.", "In our tests on compounds of Rh, Ir, Pd, Pt or Au with oxygen or a halogen, the gap in r²SCAN was typically 30 to 50% narrower than HSE06's, which may itself be too wide."], "structure": {"cell": {"a": 7.088, "b": 9.851, "c": 3.624, "beta": 89.94}, "sites": [["Sr", "4e", 0.25, 0.25, 0], ["Au", "2c", 0, 0, 0.5], ["Au", "2d", 0, 0.5, 0.5], ["O", "4h", 0, 0.2058, 0.5], ["O", "4i", 0.2508, 0, 0.7725]], "relaxed_in": "r²SCAN", "starting_structure": "a calculated one from the Materials Project"}, "values": {"bulk_modulus_GPa": 92.4, "shear_modulus_GPa": 34.8, "young_modulus_GPa": 92.8, "poisson_ratio": 0.33, "elastically_stable": true, "elastic_constants_GPa": {"C11": 167, "C12": 62.1, "C13": 74.5, "C22": 177, "C23": 44.0, "C33": 134, "C44": 20.8, "C55": 45.0, "C66": 27.2, "C15": -0.7, "C25": 0.8, "C35": 0.2, "C46": 8.0}, "density_g_per_cm3": 8.31, "hydrostatic_bulk_modulus_GPa": 91.5, "bulk_modulus_bounds_GPa": [91.5, 93.4], "shear_modulus_bounds_GPa": [31.1, 38.5], "universal_anisotropy_index": 1.2, "bulk_over_shear_modulus": 2.66, "young_moduli_along_x_y_z_GPa": [117, 152, 99.5], "linear_compressibilities_along_x_y_z_per_TPa": [2.48, 3.55, 4.91], "longitudinal_sound_speed_km_per_s": 4.09, "transverse_sound_speed_km_per_s": 2.05, "mean_sound_speed_km_per_s": 2.3, "debye_temperature_K": 272, "minimum_lattice_thermal_conductivity_W_per_m_K": 0.72}, "ground_state": {"method": "r²SCAN", "program": "dft", "energy_above_hull_meV_per_atom": 49, "magnetic_order": "none"}, "run_times": {"this_property": ["r²SCAN relaxation in a fixed cell for the elastic constants, 5 runs (8 atoms, 128 k-points): from 6 s (2 steps) to 19 s (4 steps) on 4 vCPUs, summing to 68 s.", "r²SCAN relaxation in a fixed cell for the elastic constants, 4 runs (8 atoms, 128 k-points): from 8 s (3 steps) to 13 s (4 steps) on 16 vCPUs (AMD EPYC), summing to 39 s.", "Together these used 15 vCPU-minutes."]}}